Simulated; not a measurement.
{"fragment": "CH3CC", "formula": "C3H3", "face": "ScSi(010)", "about": "Part of a network of reactions for the thermal atomic layer deposition of ScSi on itself. The slab was cut from the crystal at rev-vdW-DF2's lattice (a = 3.975, b = 9.870, c = 3.658 Å), and is 7.6 Å thick, with its lowest 50% of atoms held and Sc and Si outermost. In rev-vdW-DF2 it had the lowest surface energy of 26 endings of 9 low-index faces that aren't polar, each in its smallest cell, at chemical potentials midway between those of the film's equilibria with its two neighbouring solids. In rev-vdW-DF2's tests of this slab with Cl, CO and an adatom, a finer k-mesh than the energies' moved an energy of adsorption by up to 0.01 eV (0.6%), a wider cell (where the site was the same) by 0.007 eV (0.3%), and more held layers by 0.02 eV (1.1%), where the percentages are of those energies' mean size. Its low work function can bring the program's warning of density in the vacuum, but 7.5 Å more vacuum moved the energies of HN(CH₃)₂, CH₃ and Br by at most 0.001 eV (0.1% of their binding).", "method": "Plane-wave PAW DFT. rev-vdW-DF2 made the structures and vibrations, from starts that learned potentials proposed, and r²SCAN+rVV10, optB88-vdW and RPBE are single points on those structures. optB88-vdW is close kin to rev-vdW-DF2, so their agreement shows little, and RPBE has no dispersion, so it binds large fragments too weakly. A star marks what is adsorbed. Each fragment is alone in its cell on a clean face, where a film that grows is crowded and rough. Energies are electronic, with no zero-point energy unless they say so. The slab is Sc32Si32, with its lowest 32 atoms held, in a cell of 1.16 nm² by 25 Å, with a dipole correction. Its k-mesh is 2×2 shifted for structures and 3×3 for energies, which are extrapolated from a Gaussian smearing of 0.2 eV. Each energy had a search for lower electronic states. rev-vdW-DF2's also tested for a magnet, and the other methods have spin only where it found one. Free molecules and solids were relaxed in rev-vdW-DF2 too, in cells and meshes of their own, and each method has one cutoff for them and the slab. Atoms count as bonded within 1.22 times the sum of their covalent radii plus 0.1 Å, and hollows of different stacking aren't told apart. Wavenumbers are with the slab held still, so by the reduced mass the stretch of a bond to one of its atoms is too low, by up to about half where that atom is much the lighter.", "search": "The learned potential PET-MAD relaxed 112 starts, which were made by docking it at random sites. It then tried 64 changes to the lowest. Another learned potential relaxed 144 more starts. DFT relaxed 5 of the proposed structures.", "known_errors": ["Against 9 binding energies of H, O and small molecules on Ru, Rh and Ir, derived from measurements, the mean absolute error was 0.33 eV (29% of the mean size) in rev-vdW-DF2, 0.49 (43%) in r²SCAN+rVV10, 0.33 (29%) in optB88-vdW and 0.29 (25%) in RPBE. In rev-vdW-DF2, all of them were too strong. RPBE's error is mostly that of NH₃ and two alkanes, which it binds too weakly or not at all. In rev-vdW-DF2, 7 differences between them of over 0.2 eV (0.61 on average) were 25% off, and 100% had the right sign. So rev-vdW-DF2 missed our pass mark (0.2 eV and 25%, with differences under 50% off and 85% right in sign). Trends between faces are barely tested. No measured case had a halogen, a precursor or a large ligand, or was on Mo or a compound.", "A random 75 early fragments were searched again, about three times as hard and from another seed. In rev-vdW-DF2 that found a state over 0.1 eV lower (3% of a mean formation energy) in 6 of them, by at most 0.8 eV. The larger ones among them had had about 50 to 65 starts on PET-MAD, where later ones have 112."], "formation_energy_eV": {"reaction": "3 CH4(g) → CH3CC* + 4.5 H2(g)", "rev-vdW-DF2": 3.46, "r²SCAN+rVV10": 3.87, "optB88-vdW": 3.34, "RPBE": 4.23, "range": "0.89 eV, 24% of their mean size (0.53 eV without RPBE)", "signs": "agree"}, "in_rev-vdW-DF2": {"bonded": "C to 3 Sc and 1 Si; C to 2 Sc", "bonds_to_the_slab_Å": {"C1–Si(s)": [1.92], "C1–Sc(s)": [2.33, 2.62, 2.75], "C2–Sc(s)": [2.31, 2.66]}, "own_bonds_Å": {"C1–C2": 1.39, "C2–C3": 1.51, "C3–H4": 1.11, "C3–H5": 1.1, "C3–H6": 1.1}, "bader_charge_e": -1.91, "bader_charges_e": {"C1": -1.34, "C2": -0.54, "C3": 0.01, "H4": -0.02, "H5": -0.01, "H6": -0.01}, "work_function_eV": {"clean": 2.93, "with_it": 3.22}, "d_band_centre_of_the_bonded_atoms_when_clean_eV": 1.38, "largest_move_of_a_slab_atom_Å": 0.48, "wavenumbers_cm-1": "22 60 136 207 228 289 330 587 883 950 1031 1276 1331 1412 1425 2877 2945 2948", "poses_and_their_eV_above_it_on_the_structures_mesh": [["C to 3 Sc and 1 Si; C to 2 Sc", 0.0], ["C to 2 Sc; C to 1 Sc", 0.12], ["C to 2 Sc; C to 1 Sc", 0.3]], "structure_Å": "C1 0.00 0.00 1.00; C2 0.43 -1.13 1.69; C3 0.62 -1.08 3.19; H4 0.49 -0.06 3.61; H5 -0.11 -1.75 3.70; H6 1.61 -1.46 3.48; Si(s) -0.04 -0.32 -0.89; Sc(s) -0.23 2.14 0.11; Sc(s) -2.57 -0.34 0.08; Sc(s) 2.43 -0.37 0.12; Sc(s) 0.21 -2.83 0.15"}, "run_times": ["a search for a fragment's poses with the learned potential PET-MAD (70 atoms): 551 s on 16 vCPUs (Intel Xeon).", "relaxations with a learned potential, and not DFT (70 atoms): 25 s on one shared H100.", "rev-vdW-DF2 relaxation of a slab, 6 runs (64 to 70 atoms): 47 to 258 s each on 16 vCPUs (AMD EPYC, Intel Xeon).", "rev-vdW-DF2 single point on a slab, with a search for lower electronic states, 3 runs (64 to 70 atoms): 26 to 272 s each on 16 vCPUs (AMD EPYC, Intel Xeon).", "r²SCAN+rVV10 single point on a slab, with a search for lower electronic states, 2 runs (64 to 70 atoms): 99 to 376 s each on 16 vCPUs (AMD EPYC, Intel Xeon).", "optB88-vdW single point on a slab, with a search for lower electronic states, 2 runs (64 to 70 atoms): 34 to 54 s each on 16 vCPUs (AMD EPYC).", "RPBE single point on a slab, with a search for lower electronic states, 2 runs (64 to 70 atoms): 24 to 48 s each on 16 vCPUs (AMD EPYC, Intel Xeon).", "rev-vdW-DF2 force constants of an adsorbate by finite differences in the DFT code (70 atoms): 380 s on 16 vCPUs (AMD EPYC)."]}